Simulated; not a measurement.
{"formula": "Ca2Sc2CBi2", "space_group": "I4/mmm", "property": "electric field gradients and quadrupole couplings", "method": {"name": "r²SCAN", "program": "dft", "known_error": "In our tests on 74 crystals, 83 quadrupole couplings of various elements lay typically 10% from the measured ones, and within 25% four times in five, though small ones can be far off."}, "notes": ["The gradients are for atoms at rest. Vzz is the tensor's principal value of largest size. A coupling is the size of eQVzz/h, for the isotope's tabulated quadrupole moment Q (Stone, IAEA, INDC(NDS)-0833, 2021, and for Bi arXiv:2503.19488). The gradients are calculated with harder PAW data than usual, which can change the gradients at elements other than Bi by about a tenth.", "Spin–orbit coupling is left out, which can move the gradients at and beside Bi. In our tests it moved some heavy elements' by next to nothing, and Bi's in Bi₂Se₃ by over half."], "caution": "Some of these results are doubtful; see the notes after them.", "structure": {"cell": {"a": 4.595, "c": 16.149}, "sites": [["Ca", "4e", 0, 0, 0.1596], ["Sc", "4c", 0, 0.5, 0], ["C", "2a", 0, 0, 0], ["Bi", "4e", 0, 0, 0.3653]], "relaxed_in": "r²SCAN", "starting_structure": "a calculated one from the Alexandria database"}, "values": {"sites": {"Ca": {"Vzz_1e21_V_per_m2": -2.62, "asymmetry": 0.0, "isotope": "43Ca", "quadrupole_coupling_size_MHz": 2.59, "highest_NQR_line_MHz": 0.554}, "Sc": {"Vzz_1e21_V_per_m2": -11.9, "asymmetry": 0.06, "isotope": "45Sc", "quadrupole_coupling_size_MHz": 63.3, "highest_NQR_line_MHz": 13.6}, "C": {"Vzz_1e21_V_per_m2": 0.92, "asymmetry": 0.0}, "Bi": {"Vzz_1e21_V_per_m2": 4.26, "asymmetry": 0.0, "Vzz_axis": "along c (towards a neighbouring Ca)", "isotope": "209Bi", "quadrupole_coupling_size_MHz": 43.4, "highest_NQR_line_MHz": 7.24}}}, "ground_state": {"method": "r²SCAN", "program": "dft", "energy_above_hull_meV_per_atom": 0, "magnetic_order": "none"}, "notes_on_the_results": {"notes": ["By Löwdin's projections, Bi's p orbital along the axis of Vzz holds 1.39 electrons, and the two across it 1.39 each on average. These counts move charge from anions to cations, so they compare only between sites with like neighbours, and to about 0.03 electron. In our tests an imbalance of under 0.2 electron followed the gradient poorly.", "At Ca, Sc and C, a coarser mesh of k-points may change the gradient by up to a quarter, or by 0.04 × 10²¹ V/m² where it is small.", "The remaining notes are on the crystal's structure and ground state.", "Spin–orbit coupling takes the ground state's density of states at the Fermi level from 0.03 to 0.05 per eV per atom."]}, "run_times": {"this_property": ["r²SCAN single point with electric field gradients (7 atoms, 2,352 k-points, 800 eV cutoff): 22 s on 16 vCPUs (AMD EPYC).", "r²SCAN single point with electric field gradients (7 atoms, 1,125 k-points, 800 eV cutoff): 36 s on 4 vCPUs (AMD EPYC).", "r²SCAN single point (7 atoms, 512 k-points): 18 s on 4 vCPUs (AMD EPYC).", "Together these used 9.5 vCPU-minutes."]}}